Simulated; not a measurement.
{"series": "Ions by the loss of NMe3 from Hf(NMe3)X4, in the gas", "what_changes": "the ligand X", "about": "These values are gathered from the members' own records, and the series may have further members that aren't given here. A pair of members is compared in the methods that have both. The methods disagree on it if two put it in opposite orders, each by more than any stated margin, and it's otherwise too close to tell if one is within that margin. Signs are counted likewise. A percentage is null where the mean size is within the margin. Agreement between methods doesn't show that they're right.", "quantities": [{"quantity": "the threshold at 0 K of dissociative ionisation, in eV", "methods_and_checks": ["A threshold is the least energy that an electron has to bring for the parts at rest, with no barrier or resonance calculated, and a negative one means that the step gives out energy. Single points in PySCF, in a triple-zeta basis with diffuse functions (quadruple zeta for CCSD(T)), on ωB97X-D3(BJ) structures, with a shared spin–orbit shift and, unless the value is vertical, zero-point energy. A member may never have been made. Each ion has the lowest form that any start reached. Other isomers weren't searched for, and may lie lower. The check that follows covers only the members that are marked as within it. On 16 measured thresholds of dissociative ionisation (of halomethanes, three hydrides and three carbonyls), ωB97M-V is off by a mean of 0.25 eV (2.1%), which passes the limit of 3% that was set beforehand, as do its trends."], "members": [{"member": "e⁻ + HfF4(NMe3) → HfF4⁺ + NMe3 + 2 e⁻ (X = F)", "ωB97M-V": 15.28, "PBE0-D3(BJ)": 15.01, "r²SCAN-D4": 14.92, "B2GP-PLYP-D3(BJ)": 15.58}, {"member": "e⁻ + HfCl4(NMe3) → HfCl4⁺ + NMe3 + 2 e⁻ (X = Cl)", "ωB97M-V": 12.52, "PBE0-D3(BJ)": 12.25, "r²SCAN-D4": 12.19, "B2GP-PLYP-D3(BJ)": 12.6}, {"member": "e⁻ + Hf(OMe)4(NMe3) → Hf(OMe)4⁺ + NMe3 + 2 e⁻ (X = OMe, methoxo)", "ωB97M-V": 9.93, "PBE0-D3(BJ)": 9.64, "r²SCAN-D4": 9.5, "B2GP-PLYP-D3(BJ)": 10.02}], "agreement": {"margin": 0.05, "all methods": {"on_each_member's_sign": {"agree": 3, "disagree": 0}, "on_each_pair's_order": {"agree": 3, "disagree": 0}}, "PBE0-D3(BJ) against ωB97M-V": {"on_each_member's_sign": {"agree": 3, "disagree": 0}, "on_each_pair's_order": {"agree": 3, "disagree": 0}, "mean_difference": -0.277, "mean_absolute_difference_as_percent_of_the_mean_size": 2.2, "mean_absolute_difference_in_changes_between_members_as_percent_of_their_mean_size": 0.4}, "r²SCAN-D4 against ωB97M-V": {"on_each_member's_sign": {"agree": 3, "disagree": 0}, "on_each_pair's_order": {"agree": 3, "disagree": 0}, "mean_difference": -0.373, "mean_absolute_difference_as_percent_of_the_mean_size": 3.0, "mean_absolute_difference_in_changes_between_members_as_percent_of_their_mean_size": 1.9}, "B2GP-PLYP-D3(BJ) against ωB97M-V": {"on_each_member's_sign": {"agree": 3, "disagree": 0}, "on_each_pair's_order": {"agree": 3, "disagree": 0}, "mean_difference": 0.157, "mean_absolute_difference_as_percent_of_the_mean_size": 1.2, "mean_absolute_difference_in_changes_between_members_as_percent_of_their_mean_size": 4.1}}}, {"quantity": "the threshold at 0 K of dissociative attachment, with the electron on what remains, in eV", "methods_and_checks": ["A threshold is the least energy that an electron has to bring for the parts at rest, with no barrier or resonance calculated, and a negative one means that the step gives out energy. Single points in PySCF, in a triple-zeta basis with diffuse functions (quadruple zeta for CCSD(T)), on ωB97X-D3(BJ) structures, with a shared spin–orbit shift and, unless the value is vertical, zero-point energy. A member may never have been made. Each ion has the lowest form that any start reached. Other isomers weren't searched for, and may lie lower. Thresholds of attachment aren't checked against measurements."], "members": [{"member": "e⁻ + HfF4(NMe3) → HfF4⁻ + NMe3 (X = F)", "ωB97M-V": 0.87, "PBE0-D3(BJ)": 0.73, "r²SCAN-D4": 0.76, "B2GP-PLYP-D3(BJ)": 0.92}, {"member": "e⁻ + HfCl4(NMe3) → HfCl4⁻ + NMe3 (X = Cl)", "ωB97M-V": -0.07, "PBE0-D3(BJ)": -0.1, "r²SCAN-D4": -0.13, "B2GP-PLYP-D3(BJ)": 0.12}, {"member": "e⁻ + Hf(OMe)4(NMe3) → Hf(OMe)4⁻ + NMe3 (X = OMe, methoxo)", "ωB97M-V": 1.58, "PBE0-D3(BJ)": 1.4, "r²SCAN-D4": 1.36, "B2GP-PLYP-D3(BJ)": 1.67}], "agreement": {"margin": 0.05, "all methods": {"on_each_member's_sign": {"agree": 2, "disagree": 1}, "on_each_pair's_order": {"agree": 3, "disagree": 0}}, "PBE0-D3(BJ) against ωB97M-V": {"on_each_member's_sign": {"agree": 3, "disagree": 0}, "on_each_pair's_order": {"agree": 3, "disagree": 0}, "mean_difference": -0.117, "mean_absolute_difference_as_percent_of_the_mean_size": 13.9, "mean_absolute_difference_in_changes_between_members_as_percent_of_their_mean_size": 9.1}, "r²SCAN-D4 against ωB97M-V": {"on_each_member's_sign": {"agree": 3, "disagree": 0}, "on_each_pair's_order": {"agree": 3, "disagree": 0}, "mean_difference": -0.13, "mean_absolute_difference_as_percent_of_the_mean_size": 15.5, "mean_absolute_difference_in_changes_between_members_as_percent_of_their_mean_size": 9.7}, "B2GP-PLYP-D3(BJ) against ωB97M-V": {"on_each_member's_sign": {"agree": 2, "disagree": 1}, "on_each_pair's_order": {"agree": 3, "disagree": 0}, "mean_difference": 0.11, "mean_absolute_difference_as_percent_of_the_mean_size": 13.1, "mean_absolute_difference_in_changes_between_members_as_percent_of_their_mean_size": 8.5}}}]}